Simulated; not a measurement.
{"formula": "ZrRhAu2", "space_group": "I-4m2", "property": "orbital make-up of the electronic states", "method": {"name": "r²SCAN, with Löwdin's projections of the states", "program": "our DFT code", "known_error": "In our tests on 61 crystals, our DFT code and VASP agreed within 0.05 eV on a centre and 1 point on a share nine times in ten, but another choice of orbitals often changes a share by 10 to 60% of itself, and typically moves a centre by 0.1 eV, or by 0.3 for an early metal's d and 0.7 for a metal's p."}, "notes": ["Our DFT code projects the states on free atoms' orbitals, made orthogonal by Löwdin's method, and our own script averages over energy, so counts and shares are approximate.", "A shell's centre is the mean energy of the middle 80% of its filled states, over all its element's atoms, and its marks are the means around their 10% and 90% points. Its count includes its share of the bonds, so a formally empty shell has one too.", "Energies are from the Fermi level, and states are counted down to −12 eV, or −17 for Zr 4d. A shell may have gaps between its marks, so its centre is a mean and needn't be a level. Weight in a distant band can pull a mark far out, and the centre too.", "Densities of states are of both spins, and are converged to about 5%, except beside narrow peaks and in dips. Those at the Fermi level are averaged over about 0.1 eV, so beside a steep edge they take in its tail.", "The rest of the states lies in shells that aren't named, such as most elements' outer s, or in no orbital, as between the atoms. Most metals' empty p shells aren't projected on, so their neighbours' counts and shares take in part of that weight.", "These states are calculated without spin–orbit coupling, which would split Au 5d."], "caution": "The crystal's structure or ground state is in some doubt; see the notes after the results.", "structure": {"cell": {"a": 4.077, "c": 8.197}, "sites": [["Zr", "2a", 0, 0, 0], ["Rh", "2c", 0, 0.5, 0.25], ["Au", "2b", 0, 0, 0.5], ["Au", "2d", 0, 0.5, 0.75]], "relaxed_in": "r²SCAN", "starting_structure": "a calculated one from the Alexandria database"}, "values": {"filled_shells": {"Zr 4d": {"electrons_per_atom": 3.0, "centre_eV": -3.1, "lower_mark_eV": -6.6, "upper_mark_eV": -0.6}, "Rh 4d": {"electrons_per_atom": 8.5, "centre_eV": -2.17, "lower_mark_eV": -4.9, "upper_mark_eV": -1.1}, "Au 5d": {"electrons_per_atom": 9.6, "centre_eV": -5.26, "lower_mark_eV": -6.6, "upper_mark_eV": -3.1}}, "states_at_the_fermi_level_per_eV_per_atom": 0.33, "mean_states_per_eV_per_atom_in_ranges_from_the_fermi_level": {"−1.5 to 0 eV": 0.69, "−0.3 to 0 eV": 0.35, "0 to 0.3 eV": 0.31, "0 to 1.5 eV": 0.54}, "shares_at_the_fermi_level_percent": {"Zr 4d": 43, "Rh 4d": 19, "Au 5d": 8, "the rest": 30}, "states_at_the_fermi_level_per_eV_per_atom_of_its_element": {"Zr 4d": 0.56, "Rh 4d": 0.24, "Au 5d": 0.054}}, "ground_state": {"method": "r²SCAN", "program": "our DFT code", "energy_above_hull_meV_per_atom": 11, "magnetic_order": "none"}, "notes_on_the_results": {"notes": ["Within 1.5 eV of the Fermi level the density of states, per eV and atom and averaged over about 0.1 eV, is highest (2.15) at the lower end of that range. Within 1.5 eV of the Fermi level it is lowest (0.26) at +0.50 eV.", "The remaining notes are on the crystal's structure and ground state.", "Another structure of this formula, one built by analogy with a form of HfRhAu₂, in space group P4/nmm, lies 10 meV per atom below the crystal."]}, "run_times": {"this_property": ["Our DFT code, r²SCAN single point with density of states (4 atoms, 10×10×10 k-mesh, 18×18×18 k-mesh for the density of states): 40 s on 4 vCPUs (Intel Xeon)."]}}